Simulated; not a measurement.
{"formula": "U2Fe3Ge", "space_group": "P6_3/mmc", "property": "electric field gradients and quadrupole couplings", "method": {"name": "r²SCAN", "program": "dft", "known_error": "In our tests on 74 crystals, none a known magnet or with a U, 83 quadrupole couplings lay typically 10% from the measured ones, but small ones can be far off, and in four salts with nearly degenerate d orbitals Fe's Mössbauer splittings were mostly 1.6 to 3 times too large."}, "notes": ["The gradients are for atoms at rest. Vzz is the tensor's principal value of largest size. A coupling is the size of eQVzz/h, for the isotope's tabulated quadrupole moment Q (Stone, IAEA, INDC(NDS)-0833, 2021).", "Spin–orbit coupling is left out, which can move the gradients at and beside U. In our tests it moved some heavy elements' by next to nothing, and Bi's in Bi₂Se₃ by over half.", "The gradients are those of the magnetic state, whose order, uneven filling of the orbitals or slight distortion can give a site a gradient or an asymmetry that the structure's symmetry forbids. Where it makes a site's atoms differ, the largest is given. An NQR line leaves out the hyperfine field of that order, which would split it.", "The remaining notes are on the crystal's structure and ground state.", "r²SCAN puts the magnetic metals Cr, Fe and Co too low in energy beside many of their compounds, so one that has been made can seem unstable, most of all where that element is among its competing phases.", "A partly filled 5f shell has several states in r²SCAN, and a calculation can end in one that is up to 0.1 eV per atom above the lowest, with another gap and another ranking of the magnetic orders. In our tests, r²SCAN's volumes for metals with moments on uranium ran from 4% too small to 7% too large.", "DFT can miss strong correlation in the 5f bands of uranium, so the real states at the Fermi level may be quite different.", "r²SCAN can give a metal moments that are too large, or that the real one lacks, and can choose the wrong order."], "caution": "Some of these results are doubtful; see the notes after them.", "values": {"sites": {"U": {"Vzz_1e21_V_per_m2": null}, "Fe": {"Vzz_1e21_V_per_m2": -1.68, "asymmetry": 0.28}, "Ge": {"Vzz_1e21_V_per_m2": 0.61, "asymmetry": 0.0, "Vzz_axis": "along c", "isotope": "73Ge", "quadrupole_coupling_size_MHz": 2.88, "highest_NQR_line_MHz": 0.48}}}, "structure": {"cell": {"a": 5.193, "c": 8.04}, "sites": [["U", "4f", "1/3", "2/3", 0.0836], ["Fe", "6h", 0.8282, 0.6564, 0.25], ["Ge", "2a", 0, 0, 0]], "relaxed_in": "r²SCAN", "starting_structure": "a calculated one from the Materials Project"}, "ground_state": {"method": "r²SCAN", "program": "dft", "energy_above_hull_meV_per_atom": 11, "magnetic_order": "ferrimagnetic"}, "notes_on_the_results": {"notes": ["In 10²¹ V/m², Vzz comes out as +42.3 (asymmetry 0.00) at U. That isn't given as a value, since the f shell may be partly filled, and this calculation can't be relied on for which of its orbitals are filled.", "By Löwdin's projections, Ge's p orbital along the axis of Vzz holds 1.09 electrons, and the two across it 0.99 each on average. These counts move charge from anions to cations, so they compare only between sites with like neighbours, and to about 0.03 electron. In our tests an imbalance of under 0.2 electron followed the gradient poorly.", "At Fe, a coarser mesh of k-points may change the gradient by up to a quarter, or by 0.04 × 10²¹ V/m² where it is small.", "The remaining notes are on the crystal's structure and ground state.", "The ground state's moments on uranium are the spins alone, without the orbital moments that spin–orbit coupling brings. The real moments on uranium, and their order, may be quite different, and in many such metals they vanish."]}, "run_times": {"this_property": ["r²SCAN single point with electric field gradients, 2 runs (12 atoms, spin-polarised): 73 s (600 k-points) and 91 s (1,152 k-points) on 16 vCPUs (AMD EPYC).", "r²SCAN single point (12 atoms, 600 k-points, spin-polarised): 60 s on 16 vCPUs (AMD EPYC).", "Together these used 60 vCPU-minutes."]}}